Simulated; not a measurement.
{"formula": "ScAl3N4", "space_group": "Cm", "property": "point defect", "of": {"defect": "interstitial H"}, "method": {"name": "HSE06 supercell at one k-point, with the atoms held where r²SCAN left them after a search in PBEsol, and corrected for its size", "program": "VASP 6.6.1, with our DFT code for the band gap and the permittivities, and pydefect 0.10.1 for the correction", "known_error": "Hydrogen's levels were 0.09 eV from measured ones on average in eight semiconductors, though in wide gaps it came out deep where a shallow state is also seen."}, "notes": ["Charges from +1 to −1 were calculated, in a supercell of 72 atoms whose images lie 9.6 Å apart. There, at one mean-value k-point, away from Γ, VASP relaxed twelve defect structures with PBEsol, and then, with r²SCAN, the best at each charge that the defect held. A relaxation stops, often at its first step in the second functional, once it is predicted to gain under 4 meV more in the first or 8 meV in the second, and that gain is counted. One that runs out of steps may have up to 50 meV left. The size correction (after Kumagai and Oba) uses a static permittivity of 9.0 to 10.9 by axis.", "Only its likeliest places were calculated, so a lower one may have been missed. Only the nearest neighbours are listed, so longer bonds may be left out.", "The remaining notes are on the crystal's structure and ground state.", "The gap in r²SCAN is typically 20 to 30% too narrow, by our tests."], "caution": "Some of these results are doubtful; see the notes after them.", "structure": {"cell": {"a": 11.564, "b": 3.205, "c": 5.596, "beta": 118.94}, "sites": [["Sc", "2a", 0, 0, 0], ["Al", "2a", 0.2402, 0, 0.8994], ["Al", "2a", 0.4946, 0, 0.4882], ["Al", "2a", 0.7479, 0, 0.4151], ["N", "2a", 0.052, 0, 0.6956], ["N", "2a", 0.3007, 0, 0.2941], ["N", "2a", 0.5628, 0, 0.2479], ["N", "2a", 0.7946, 0, 0.7943]], "relaxed_in": "r²SCAN", "starting_structure": "an ordered model of a disordered alloy, made by putting other elements into a structure from the Materials Project or the Crystallography Open Database and relaxing it with the learned potential PET-OMat"}, "values": {"host_band_gap_eV": 5.03, "stable_charges": [1, -1], "transition_levels": [{"charges": "+1/-1", "above_valence_band_eV": 3.05, "below_conduction_band_eV": 1.98}]}, "ground_state": {"method": "r²SCAN", "program": "our DFT code", "energy_above_hull_meV_per_atom": 157, "magnetic_order": "none"}, "notes_on_the_results": {"notes": ["VASP then ran HSE06 on three of the defect's structures and on the perfect cell, with the atoms held. Those are the states that were stable in r²SCAN or might become so, and the hybrid hasn't tested any other charge. The valence-band top is the perfect cell's highest level, moved by r²SCAN's step from its k-point to the true top, and the gap of 5.0 eV is HSE06's by our DFT code.", "As the Fermi level rises through the gap, the defect's charge goes from +1 to −1. (+1/−1) lies 3.05 eV above the valence-band top and 1.98 eV below the conduction-band bottom. It takes more than one electron at once (negative U), and there the charge 0 lies 1.30 eV higher.", "Counting from the valence-band top, the study from r²SCAN's energies, in the same gap, has (+1/−1) at 3.05 eV.", "At a charge of +1, it has 1 N at 1.06 Å. At a charge of −1, it has 1 Al at 1.82 Å and 2 Sc at 1.91 Å.", "HSE06 often makes so wide a gap too narrow, by a few tenths of an eV or, in the widest, by over 2 eV, so levels may lie further from one edge or both than is given, and one just inside the true gap may be missed."]}, "run_times": {"this_property": ["Our DFT code, r²SCAN single point (8 atoms, 96 k-points): 5 s on 4 vCPUs (AMD EPYC).", "Our DFT code, HSE06 single point with band energies (8 atoms, 72 k-points, bands at 6 k-points): 33 s on 16 vCPUs (AMD EPYC).", "Our DFT code, r²SCAN single point with band energies (8 atoms, 225 k-points, bands at 4 k-points): 9 s on 4 vCPUs (AMD EPYC).", "Our DFT code, r²SCAN DFPT Γ-point phonons, permittivity and Born charges with their ground state (8 atoms, 96 k-points, further k-points of its own for the field's response): 12 s on 16 vCPUs (AMD EPYC).", "pydefect, finite-size charge corrections, 14 runs: 2 to 3 s each on 4 vCPUs, summing to 29 s.", "Its runs, timed or not, include those on the perfect crystal, and the semilocal search for the defect's structures."]}}